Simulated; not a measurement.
{"subject": "A step of wet etching: the Ge–Ge bond of Ge(GeH₃)(OH)₂–GeH₃, attacked in water by H₂SO₅, as an oxidant, with 3 further water molecules", "context": "The cluster is a free molecule that stands for one site of germanium, with no lattice to hold it. The etchant is met in sulfuric acid with H₂O₂. Clusters and etchants are crossed systematically, so this needn't be a workable etch, and one step's rate isn't a film's etch rate.", "cluster_smiles": "[OH][Ge:1]([OH])([GeH3])[GeH3:2]", "etchant_smiles": "[OH:3][O:4]S(O)(=O)=O", "numbered_atoms": "1 is the centre, 2 leaves it, and 3 or an atom like it attacks, and parts from 4. Protons on N, O, S and halogens are free to move, so the names are of the starting forms.", "total_charge": 0, "method": {"search": "A learned potential (OrbMol-v2), with a correction for the solvent that we fitted to DFT, searched at random for the complexes, intermediates and saddles, with protons passing directly or by way of the other molecules. It kept only paths on which the named etchant breaks the named bond, though a water may bind the centre too, and which leave the cluster's other bonds whole. So an attack by another of the molecules, on another bond or on a capping group may be faster. Most of that search ran on a quicker network that we taught to copy the potential, which then refined the lowest. All structures are closed shells, so no path by way of radicals, or of the solid's own electrons and holes, was searched.", "structures_and_vibrations": "B3LYP-D4 in PySCF, in a C-PCM continuum of water with SMD's radii (but at least 2 Å for metals), then converged the lowest candidates, followed each saddle downhill to both its ends by relaxations in short steps, and gave the vibrations, by differences of its forces. Its basis is def2-SVP on H to F, and def2-TZVP on heavier atoms without the main groups' f functions, with diffuse functions on N, chalcogens and halogens. Every structure, vibration and energy here is from DFT or beyond. ", "energies": "Final energies are single points by PySCF, in the def2-TZVPD basis with density fitting, in SMD's continuum of water at 25 °C, with SMD18's radii for Br and I and at least 2 Å for each metal. Elements past Kr have def2's scalar-relativistic core potentials, and there is no other relativity, no spin–orbit coupling and no counterpoise correction. The second continuum is C-PCM, with 1.2 times the van der Waals radii (1.32 Å for H, and at least 2.4 Å for metals) and no surface tensions. The values in a vacuum are on the same structures. There most ions with two or more negative charges don't bind their last electrons, which only the basis holds in. CCSD(T) is a composite estimate of its basis limit in a vacuum, with ωB97M-V's solvation energy added: Hartree–Fock in quadruple zeta, MP2's correlation extrapolated from triple and quadruple zeta (both by PySCF), and Psi4's DLPNO-CCSD(T) less its local MP2 in triple zeta, with its normal cut-offs, but for a tight one on pairs and looser ones on triples. The bases are jun-cc-pV(n+d)Z for H, B to F and Al to Cl, cc-pwCVnZ for the d block, and aug-cc-pwCVnZ less its highest diffuse shell for the heavier p block, with core potentials from Cu on. The d block's outer cores and the heavier p block's d shells are correlated, and other cores are frozen. On 14 small reactions of ours, the local approximation was 0.014 eV (0.6% of their mean size) from canonical CCSD(T) on average, and at most 0.04 eV (3%), and bound every complex a little too weakly.", "charges_and_bond_orders": "Charges, Wiberg's bond orders (both in intrinsic atomic orbitals) and frontier levels are ωB97M-V's in SMD. Atoms are numbered by their lines in that point's own structure, and angles are in degrees.", "free_energies": "A free energy adds to each method's energy the zero-point and thermal terms of a rigid rotor and harmonic oscillator, with Grimme's free-rotor entropy for soft modes, at 1 mol/L. Each state is the lowest arrangement that was found for it, with no symmetry number or entropy of conformers, so values are for one bond. Changes of conformer and of hydrogen bonds, the moves of protons away from an intermediate's centre or within the reactants' and products' complexes, and a metal's uptake of water are all taken to be fast.", "barriers_and_rates": "The barrier is the largest rise in free energy along the path, from the separate reactants, their complex, or any intermediate that is reached before that rise's top. B3LYP-D4, with estimated thermal terms, judges which minima off the path are so reached. But where such a minimum seemed deep enough to raise the barrier, and its way in lay within about 30 kJ/mol of that top, ωB97M-V at 25 °C settles it for all methods. Every method's barrier is along the path that is lowest by ωB97M-V, which needn't be its own lowest. Rates are Eyring's, with no tunnelling or recrossing. The continuum is that of pure water at 25 °C at every temperature, which is a rough stand-in for a hot or concentrated bath, and its own entropy is counted in the energy. Bringing molecules together costs a gas's entropy here, so a barrier from the separate reactants probably grows too fast with temperature, by roughly 15 kJ/mol in 100 K, and these rates give no reliable activation energy."}, "known_errors": "These calculations missed their check against measurements, in every method. On 31 measured rates of molecules in water, ωB97M-V's barriers are 13 kJ/mol (17%) off on average, which is over a hundredfold in rate. It orders 49 of 53 clearly different pairs of molecules' rates rightly, but its differences are about as far off as the measured ones are large. Against 19 etch rates of Si, Ge and their compounds, each taken as one site's barrier, it's 27 kJ/mol (30%) off, and orders only 16 of 21 clear pairs rightly, so it doesn't predict selectivities. Its 22 activation energies are 30 kJ/mol (51%) too low on average. No molecule tested an oxidation, fluoride's attack on Si, or any bond of Si or Ge but Si–O, and nothing tested HfO₂, ZrO₂, a low-k film or any III–V compound but AlN. For bonds of Ge, ωB97M-V rightly makes SiGe slower than Si in TMAH, but with a barrier 40 kJ/mol (46%) too high. That of Ge in H₂O₂ is 57 (83%) too high, which wrongly makes it slower than Si there, though it really etches far faster. In our oxidations by peroxides, ωB97M-V is on average 14 kJ/mol (about 12% of the barrier) above CCSD(T) at 100 highest saddles whose O–O is over 1.7 Å, by up to 49, but on average level with it at 292 shorter ones. So a barrier with a long O–O is probably too high, and its choice between two mechanisms with unlike O–O lengths is unreliable. The products' complex is the lowest oxidised form that was found, which may lie further steps beyond the last saddle. In our own tests, three new searches in place of the one, with an earlier and less thorough way of following them up, moved 102 barriers by 4 kJ/mol (6%) on average, 13 of them by over 10, and by at most 26. Converging and vibrating the structures again in a triple-zeta basis on every atom moved 21 smaller cases' barriers by 1.2 kJ/mol (1.4%) on average, and by at most 4. The forces leave out the grid's response. Adding it, on a finer grid, moved 34 structures' free energies by 0.3 kJ/mol on average (0.4% of a typical barrier), and by at most 3.", "separate_reactants": {"about": "The zero of every level is the cluster alone at 1 mol/L, and the etchant together with its waters at 1 mol/L, each in the continuum. That leaves out the coming together of HSO₅⁻ and H₃O⁺ from a dilute bath, whose free energy is +20 kJ/mol by ωB97M-V at 1 mol/L, from three waters round each.", "cluster": {"centre": "Ge2", "centre's_charge": 0.92, "centre's_neighbours": [{"atoms": "Ge2–Ge5", "group": "GeH₃, which leaves", "length_ang": 2.448, "bond_order": 0.93, "charge": 0.25}, {"atoms": "Ge2–O1", "group": "OH", "length_ang": 1.833, "bond_order": 0.74, "charge": -0.89, "hydrogen_bonds_accepted": 0, "angle_from_the_leaving_atom": 109}, {"atoms": "Ge2–O3", "group": "OH", "length_ang": 1.833, "bond_order": 0.74, "charge": -0.89, "hydrogen_bonds_accepted": 0, "angle_from_the_leaving_atom": 109}, {"atoms": "Ge2–Ge4", "group": "GeH₃", "length_ang": 2.439, "bond_order": 0.95, "charge": 0.28, "angle_from_the_leaving_atom": 123}], "highest_filled_eV": -9.224, "lowest_empty_eV": 0.907}, "etchant_with_its_waters": {"molecules": "HSO₅⁻ + H₃O⁺ + 2 H₂O", "highest_filled_eV": -10.793}}, "mechanism": "oxidation in several steps", "lowest_path_found": [{"point": "the reactants' complex", "molecules": "HSO₅⁻ + Ge₃H₉O₂⁺ + 3 H₂O", "free_energy_at_25_C_kJ_per_mol": {"ωB97M-V": -1.3, "PBE0-D3(BJ)": -5.1, "r²SCAN-D4": -2.3, "LC-ωPBE-D3(BJ)": -1.6, "ωB97M-V in C-PCM": 2.4}, "energy_without_thermal_terms_by_ωB97M-V_kJ_per_mol": -61.7, "centre": "Ge2", "centre's_charge": 0.88, "centre's_neighbours": [{"atoms": "Ge2–Ge5", "group": "GeH₃, which leaves", "length_ang": 2.446, "bond_order": 0.94, "charge": 0.3}, {"atoms": "Ge2–O1", "group": "OH₂", "length_ang": 1.917, "bond_order": 0.57, "charge": -0.7, "hydrogen_bonds_accepted": 0, "angle_from_the_leaving_atom": 102}, {"atoms": "Ge2–O3", "group": "OH", "length_ang": 1.819, "bond_order": 0.78, "charge": -0.82, "hydrogen_bonds_accepted": 1, "angle_from_the_leaving_atom": 110}, {"atoms": "Ge2–Ge4", "group": "GeH₃", "length_ang": 2.444, "bond_order": 0.95, "charge": 0.32, "angle_from_the_leaving_atom": 127}]}, {"point": "held point 1", "what": "No lower saddle was found for this part, in which Ge2–O6 forms and H23 moves from O6 to O13. In its place this is the structure relaxed with Ge2–O6 held apart, from which DFT falls to the bonded side when it's let go.", "force_left_on_that_bond_eV_per_ang": 0.03, "free_energy_at_25_C_kJ_per_mol": {"ωB97M-V": 49.4, "PBE0-D3(BJ)": 55.0, "r²SCAN-D4": 57.2, "LC-ωPBE-D3(BJ)": 54.7, "ωB97M-V in C-PCM": 55.1}, "energy_without_thermal_terms_by_ωB97M-V_kJ_per_mol": 0.0, "centre": "Ge2", "centre's_charge": 0.89, "centre's_neighbours": [{"atoms": "Ge2–Ge5", "group": "GeH₃, which leaves", "length_ang": 2.45, "bond_order": 0.94, "charge": 0.32}, {"atoms": "Ge2–O1", "group": "OH₂", "length_ang": 2.049, "bond_order": 0.43, "charge": -0.65, "hydrogen_bonds_accepted": 0, "angle_from_the_leaving_atom": 102}, {"atoms": "Ge2–O3", "group": "OH", "length_ang": 1.787, "bond_order": 0.86, "charge": -0.86, "hydrogen_bonds_accepted": 0, "angle_from_the_leaving_atom": 109}, {"atoms": "Ge2–Ge4", "group": "GeH₃", "length_ang": 2.457, "bond_order": 0.93, "charge": 0.32, "angle_from_the_leaving_atom": 128}, {"atoms": "Ge2–O6", "group": "OH(O)", "length_ang": 3.459, "bond_order": 0, "charge": -0.43, "hydrogen_bonds_accepted": 0, "angle_from_the_leaving_atom": 100}]}, {"point": "intermediate 1", "what": "an adduct", "molecules": "Ge₃H₉SO₇⁻ + H₃O⁺ + 2 H₂O", "free_energy_at_25_C_kJ_per_mol": {"ωB97M-V": 22.1, "PBE0-D3(BJ)": 22.0, "r²SCAN-D4": 15.8, "LC-ωPBE-D3(BJ)": 23.0, "ωB97M-V in C-PCM": 18.8}, "energy_without_thermal_terms_by_ωB97M-V_kJ_per_mol": -23.1, "centre": "Ge2", "centre's_charge": 0.89, "centre's_neighbours": [{"atoms": "Ge2–Ge5", "group": "GeH₃, which leaves", "length_ang": 2.448, "bond_order": 0.93, "charge": 0.28}, {"atoms": "Ge2–O1", "group": "OH₂", "length_ang": 2.526, "bond_order": 0.15, "charge": -0.74, "hydrogen_bonds_accepted": 0, "angle_from_the_leaving_atom": 85}, {"atoms": "Ge2–O3", "group": "OH", "length_ang": 1.815, "bond_order": 0.77, "charge": -0.89, "hydrogen_bonds_accepted": 0, "angle_from_the_leaving_atom": 114}, {"atoms": "Ge2–Ge4", "group": "GeH₃", "length_ang": 2.444, "bond_order": 0.93, "charge": 0.28, "angle_from_the_leaving_atom": 126}, {"atoms": "Ge2–O6", "group": "O(O)", "length_ang": 1.959, "bond_order": 0.52, "charge": -0.46, "hydrogen_bonds_accepted": 1, "angle_from_the_leaving_atom": 95}]}, {"point": "saddle 1", "what": "Between the two ends of its descents, Ge2–O7 forms, Ge5–O6 forms, Ge2–Ge5 breaks, O6–O7 breaks, H27 moves from O13 to O10 and H28 moves from O12 to O13.", "unstable_mode_per_cm": "512i", "that_mode_mostly_changes": ["O6–O7", "Ge5–O6"], "free_energy_at_25_C_kJ_per_mol": {"ωB97M-V": 102.2, "PBE0-D3(BJ)": 83.3, "r²SCAN-D4": 48.1, "LC-ωPBE-D3(BJ)": 123.9, "ωB97M-V in C-PCM": 108.2}, "energy_without_thermal_terms_by_ωB97M-V_kJ_per_mol": 50.2, "centre": "Ge2", "centre's_charge": 1.0, "centre's_neighbours": [{"atoms": "Ge2–Ge5", "group": "GeH₃, which leaves", "length_ang": 2.571, "bond_order": 0.66, "charge": 0.32}, {"atoms": "Ge2–O1", "group": "OH", "length_ang": 1.806, "bond_order": 0.77, "charge": -0.88, "hydrogen_bonds_accepted": 0, "angle_from_the_leaving_atom": 116}, {"atoms": "Ge2–O3", "group": "OH₂", "length_ang": 2.2, "bond_order": 0.29, "charge": -0.71, "hydrogen_bonds_accepted": 0, "angle_from_the_leaving_atom": 89}, {"atoms": "Ge2–Ge4", "group": "GeH₃", "length_ang": 2.441, "bond_order": 0.92, "charge": 0.3, "angle_from_the_leaving_atom": 126}, {"atoms": "Ge2–O6", "group": "O(O)", "length_ang": 1.872, "bond_order": 0.63, "charge": -0.51, "hydrogen_bonds_accepted": 1, "angle_from_the_leaving_atom": 68}, {"atoms": "Ge2–O7", "group": "O(O)(S)", "length_ang": 3.09, "bond_order": 0.07, "charge": -0.7, "hydrogen_bonds_accepted": 0, "angle_from_the_leaving_atom": 98}], "other_changing_bonds": [{"atoms": "Ge5–O6", "length_ang": 2.542, "bond_order": 0.21}, {"atoms": "O6–O7", "length_ang": 1.746, "bond_order": 0.62}, {"atoms": "O10–H27", "length_ang": 1.519, "bond_order": 0.19}, {"atoms": "O12–H28", "length_ang": 1.392, "bond_order": 0.27}, {"atoms": "O13–H27", "length_ang": 1.031, "bond_order": 0.64}, {"atoms": "O13–H28", "length_ang": 1.082, "bond_order": 0.56}]}, {"point": "the products' complex", "molecules": "Ge₃H₈O₃ + HSO₄⁻ + H₃O⁺ + 2 H₂O", "free_energy_at_25_C_kJ_per_mol": {"ωB97M-V": -390.0, "PBE0-D3(BJ)": -382.3, "r²SCAN-D4": -382.6, "LC-ωPBE-D3(BJ)": -396.5, "ωB97M-V in C-PCM": -386.7}, "energy_without_thermal_terms_by_ωB97M-V_kJ_per_mol": -452.6, "centre": "Ge2", "centre's_charge": 1.34, "centre's_neighbours": [{"atoms": "Ge2–Ge5", "group": "GeH₃(O), which leaves", "length_ang": 3.288, "bond_order": 0, "charge": 0.81}, {"atoms": "Ge2–O1", "group": "OH", "length_ang": 1.805, "bond_order": 0.75, "charge": -0.82, "hydrogen_bonds_accepted": 1}, {"atoms": "Ge2–O3", "group": "OH", "length_ang": 1.814, "bond_order": 0.71, "charge": -0.82, "hydrogen_bonds_accepted": 1}, {"atoms": "Ge2–Ge4", "group": "GeH₃", "length_ang": 2.436, "bond_order": 0.91, "charge": 0.31}, {"atoms": "Ge2–O6", "group": "O(Ge)", "length_ang": 1.806, "bond_order": 0.73, "charge": -0.9, "hydrogen_bonds_accepted": 1}]}], "barrier": {"at_25_C_kJ_per_mol": {"ωB97M-V": 103.5, "PBE0-D3(BJ)": 88.4, "r²SCAN-D4": 59.5, "LC-ωPBE-D3(BJ)": 125.5, "ωB97M-V in C-PCM": 108.2}, "range_over_the_methods_kJ_per_mol": 66.0, "that_range_as_percent_of_ωB97M-V's_barrier": 64, "by_ωB97M-V_it_runs": "from the reactants' complex to saddle 1", "its_parts_by_ωB97M-V_kJ_per_mol": {"energy_in_a_vacuum": 136.3, "the_continuum": -24.5, "zero_point_energy": -7.3, "thermal_enthalpy": 0.2, "minus_T_times_entropy": -1.3}, "the_same_rise_by_the_structures'_B3LYP-D4_kJ_per_mol": 85.8}, "rates": [{"celsius": 25, "barrier_by_ωB97M-V_kJ_per_mol": 103.5, "log10_of_the_rate_per_second_with_1_mol_per_L_of_etchant_with_its_parts_together": {"ωB97M-V": -5.3, "PBE0-D3(BJ)": -2.7, "r²SCAN-D4": 2.4, "LC-ωPBE-D3(BJ)": -9.2, "ωB97M-V in C-PCM": -6.2}}, {"celsius": 80, "barrier_by_ωB97M-V_kJ_per_mol": 112.5, "log10_of_the_rate_per_second_with_1_mol_per_L_of_etchant_with_its_parts_together": {"ωB97M-V": -3.8, "PBE0-D3(BJ)": -1.0, "r²SCAN-D4": 3.1, "LC-ωPBE-D3(BJ)": -7.0, "ωB97M-V in C-PCM": -4.7}}, {"celsius": 130, "barrier_by_ωB97M-V_kJ_per_mol": 121.9, "log10_of_the_rate_per_second_with_1_mol_per_L_of_etchant_with_its_parts_together": {"ωB97M-V": -2.9, "PBE0-D3(BJ)": -0.4, "r²SCAN-D4": 3.3, "LC-ωPBE-D3(BJ)": -5.7, "ωB97M-V in C-PCM": -3.7}}], "net_reaction": {"about": "That bond's reaction with the neutral reagent, between separate molecules in the continuum with no explicit water, each at 1 mol/L but for water, which is pure. The path's own products may differ from these, as by taking up water. Against eight measured equilibria, ωB97M-V's net reactions are 28 kJ/mol (109%) too favourable for the four in which HF replaces a borate's OH, and 6 (47%) off on average for the rest.", "smiles": "O=S(=O)(O)OO + [OH][Ge]([OH])([GeH3])[GeH3] >> O=S(=O)(O)O + [OH][Ge]([OH])([GeH3])[O][GeH3]", "free_energy_at_25_C_kJ_per_mol": {"ωB97M-V": -400.3, "PBE0-D3(BJ)": -384.2, "r²SCAN-D4": -387.8, "LC-ωPBE-D3(BJ)": -402.7, "CCSD(T)": -405.6, "ωB97M-V in C-PCM": -395.3}, "energy_without_thermal_terms_by_ωB97M-V_kJ_per_mol": -402.6}, "other_saddles_or_held_points": {"about": "These are the structures' own B3LYP-D4 energies, with no thermal terms, above the reactants' complex. None is on the paths above.", "list": [{"between": ["an adduct", "a side reaction's product"], "is_a_saddle": true, "energy_kJ_per_mol": 16.2, "changing_bonds_ang": ["O–Ge 2.51", "O–H 1.16", "O–H 1.26"]}, {"between": ["the reactants' complex", "an adduct"], "is_a_saddle": true, "energy_kJ_per_mol": 33.7, "changing_bonds_ang": ["Ge–O 3.46"]}, {"between": ["the reactants' complex", "an adduct"], "is_a_saddle": true, "energy_kJ_per_mol": 48.4, "changing_bonds_ang": ["Ge–O 3.21"]}, {"between": ["intermediate 1", "an adduct"], "is_a_saddle": true, "energy_kJ_per_mol": 51.1, "changing_bonds_ang": ["O–Ge 2.26", "Ge–O 2.10", "O–H 1.17", "O–H 1.25"]}, {"between": ["the reactants' complex", "a side reaction's product"], "is_a_saddle": true, "energy_kJ_per_mol": 67.2, "changing_bonds_ang": ["O–Ge 2.03", "Ge–O 3.06"]}, {"between": ["the products' complex", "a side reaction's product"], "is_a_saddle": true, "energy_kJ_per_mol": 71.4, "changing_bonds_ang": ["O–Ge 2.22", "Ge–Ge 2.58", "Ge–O 3.10", "Ge–O 2.46", "O–O 1.75"]}, {"between": ["the reactants' complex", "the products' complex"], "is_a_saddle": true, "energy_kJ_per_mol": 93.3, "changing_bonds_ang": ["Ge–Ge 2.60", "Ge–O 2.33", "Ge–O 2.54", "O–O 1.75"]}, {"between": ["the products' complex", "an adduct"], "is_a_saddle": true, "energy_kJ_per_mol": 103.4, "changing_bonds_ang": ["O–Ge 2.09", "Ge–Ge 2.60", "Ge–O 2.63", "O–O 1.77"]}, {"between": ["an adduct", "a side reaction's product"], "is_a_saddle": true, "energy_kJ_per_mol": 121.8, "changing_bonds_ang": ["Ge–O 3.88", "O–H 0.97", "O–H 3.68"]}]}, "starts_in_the_search": 21059, "series": ["Ge–GeH₃, with OH or GeH₃ on the centre, in which what changes is the number of GeH₃ groups on the centre", "Ge(GeH₃)–GeH₃, with H or OH on the centre, in which what changes is the number of OH groups on the centre", "Ge(GeH₃)–GeH₃, with OH or F on the centre, in which what changes is the number of F groups on the centre", "M(OH)₂ with two M′H₃ groups, one of which leaves, in which what changes is the elements M and M′", "Ge(GeH₃)(OH)₂–GeH₃ with each etchant"], "structures_ang": {"the separate cluster": ["O -1.349 -1.132 1.211", "Ge -0.415 0.057 0.174", "O -1.645 1.314 -0.341", "Ge 1.050 1.229 1.732", "Ge 0.430 -1.097 -1.813", "H -1.805 -1.797 0.670", "H -2.152 1.022 -1.116", "H 0.211 1.858 2.860", "H 2.054 0.228 2.332", "H 1.812 2.332 0.977", "H 1.154 -0.086 -2.721", "H 1.410 -2.206 -1.389", "H -0.755 -1.722 -2.577"], "the reactants' complex": ["O -0.960 -1.072 0.173", "Ge 0.307 -0.531 1.506", "O 0.840 1.094 0.887", "Ge 2.189 -2.069 1.255", "Ge -1.116 -0.232 3.474", "O 2.265 1.239 -1.293", "O 1.693 0.127 -2.003", "S 0.793 0.651 -3.294", "O -0.228 1.536 -2.753", "O 1.708 1.308 -4.202", "O 0.301 -0.645 -3.742", "O -2.136 0.924 -0.846", "O -0.121 -2.549 -1.749", "O -1.349 2.756 1.093", "H -0.615 -1.666 -0.589", "H 1.709 1.229 -0.449", "H 2.906 -1.763 -0.066", "H 1.627 -3.499 1.262", "H 3.125 -1.852 2.453", "H -2.278 0.702 3.094", "H -0.268 0.389 4.595", "H -1.648 -1.609 3.900", "H -0.804 -3.182 -2.022", "H -1.486 -0.275 -0.249", "H -1.978 1.629 -0.177", "H -1.519 1.144 -1.580", "H 0.001 -1.947 -2.517", "H 0.128 1.773 0.974", "H -1.775 2.682 1.963", "H -1.311 3.707 0.902"], "held point 1": ["O -2.854 -3.220 1.784", "Ge -1.396 -1.781 1.726", "O -0.299 -2.723 0.677", "Ge -2.739 -0.015 0.668", "Ge -0.537 -1.852 4.019", "O 1.050 0.127 0.196", "O 0.162 0.587 -0.840", "S 0.345 -0.315 -2.220", "O 1.743 -0.186 -2.609", "O -0.023 -1.678 -1.866", "O -0.599 0.373 -3.073", "O 2.567 2.139 -3.908", "O 2.812 2.068 0.153", "O 1.965 3.762 -1.791", "H -3.692 -2.956 2.210", "H -0.258 -2.377 -0.243", "H -4.117 -0.117 1.344", "H -2.844 -0.287 -0.836", "H -2.083 1.335 0.976", "H 0.632 -0.861 4.106", "H -1.680 -1.442 4.958", "H -0.071 -3.289 4.302", "H 1.744 0.864 0.199", "H -2.591 -4.067 2.192", "H 2.273 1.284 -3.523", "H 2.024 2.257 -4.702", "H 2.832 2.554 0.991", "H 2.498 2.725 -0.525", "H 1.001 3.860 -1.753", "H 2.136 3.231 -2.610"], "intermediate 1": ["O -2.692 -2.540 2.274", "Ge -0.955 -1.249 0.973", "O -1.185 -2.705 -0.085", "Ge -2.750 0.400 0.783", "Ge 0.467 -1.631 2.928", "O 0.457 -0.395 -0.085", "O -0.066 0.020 -1.375", "S 0.727 -0.797 -2.582", "O 2.136 -0.456 -2.439", "O 0.455 -2.207 -2.351", "O 0.068 -0.211 -3.729", "O 2.916 2.172 -2.864", "O 1.344 1.835 0.785", "O 1.287 3.356 -1.141", "H -2.856 -2.154 3.150", "H -0.612 -2.640 -0.877", "H -3.442 0.540 2.149", "H -3.768 -0.068 -0.272", "H -2.142 1.752 0.368", "H 1.867 -1.038 2.685", "H -0.186 -0.952 4.144", "H 0.566 -3.148 3.164", "H 0.988 0.920 0.477", "H -2.382 -3.441 2.456", "H 2.674 1.222 -2.787", "H 2.774 2.397 -3.797", "H 0.748 2.157 1.484", "H 1.291 2.525 -0.065", "H 0.396 3.387 -1.525", "H 1.877 2.949 -1.844"], "saddle 1": ["O -1.205 -1.863 -0.979", "Ge -0.001 -1.323 0.254", "O -0.989 -2.837 1.506", "Ge 2.124 -2.521 0.325", "Ge -0.784 0.493 1.896", "O 0.297 0.406 -0.402", "O 0.948 0.547 -2.016", "S -0.186 1.113 -2.940", "O -1.344 0.224 -2.862", "O -0.526 2.465 -2.438", "O 0.441 1.149 -4.256", "O 2.250 2.155 0.227", "O 1.272 3.850 -1.280", "O -3.548 -2.150 1.684", "H -1.310 -1.156 -1.652", "H -1.961 -2.619 1.625", "H 2.501 -2.731 1.800", "H 3.180 -1.658 -0.384", "H 1.951 -3.873 -0.384", "H -2.234 0.808 1.490", "H -0.757 -0.292 3.226", "H 0.047 1.771 2.050", "H 2.175 2.417 1.158", "H -3.567 -1.180 1.640", "H -0.611 -2.880 2.400", "H 1.586 1.424 0.103", "H 0.554 3.316 -1.791", "H 1.747 3.155 -0.600", "H 1.933 4.155 -1.927", "H -3.979 -2.366 2.527"], "the products' complex": ["O 0.105 -2.595 -0.124", "Ge -1.110 -1.261 -0.206", "O -0.799 -0.493 1.408", "Ge -3.434 -1.834 -0.661", "Ge 1.196 0.105 -2.110", "O -0.490 -0.050 -1.393", "O -1.797 2.184 -1.232", "S -1.264 2.952 0.055", "O -1.995 4.204 0.041", "O 0.183 3.106 -0.131", "O -1.579 2.105 1.213", "O 2.642 -2.114 0.737", "O 1.630 -0.241 2.173", "O 2.214 2.118 1.393", "H 0.646 -0.359 1.900", "H -1.117 0.446 1.405", "H -3.917 -2.737 0.480", "H -4.201 -0.506 -0.704", "H -3.466 -2.555 -2.013", "H 2.177 0.329 -0.955", "H 1.064 1.321 -3.032", "H 1.469 -1.199 -2.872", "H -1.300 1.303 -1.347", "H 1.908 0.696 1.839", "H 1.769 -2.393 0.361", "H 2.948 -2.865 1.269", "H -0.060 -3.294 -0.778", "H 2.135 -0.955 1.637", "H 2.981 2.121 0.799", "H 1.463 2.459 0.848"]}, "run_times": ["search by a learned potential (OrbMol-v2) plus a model of solvation, 3 runs (30 atoms): 769 to 1,099 s each on 32 vCPUs (AMD EPYC, Intel Xeon).", "convergence of saddles, with the descents to their ends, by B3LYP-D4 in C-PCM water, in PySCF, 27 runs (30 atoms): 129 to 4,280 s each on 16 vCPUs (AMD EPYC, Intel Xeon).", "relaxation of the lowest candidates by B3LYP-D4 in C-PCM water, in PySCF, 8 runs (30 atoms): 103 to 1,469 s each on 16 vCPUs (AMD EPYC, Intel Xeon).", "vibrations by B3LYP-D4 in C-PCM water, in PySCF, 6 runs (30 atoms): 1,408 to 2,205 s each on 32 vCPUs (AMD EPYC, Intel Xeon).", "def2-TZVPD single points in PySCF, in four functionals in SMD water, and in ωB97M-V also in C-PCM and a vacuum, 8 runs (30 atoms): 1,223 to 1,721 s each on 8 vCPUs (AMD EPYC, Intel Xeon).", "search by a learned potential (OrbMol-v2) plus a model of solvation, 3 runs (13 to 17 atoms): 85 to 750 s each on 16 vCPUs (AMD EPYC, Intel Xeon).", "relaxation of the lowest candidates by B3LYP-D4 in C-PCM water, in PySCF, 3 runs (7 to 13 atoms): 51 to 264 s each on 4 vCPUs (AMD EPYC).", "vibrations by B3LYP-D4 in C-PCM water, in PySCF, 3 runs (13 to 17 atoms): 180 to 281 s each on 16 vCPUs (AMD EPYC, Intel Xeon).", "relaxation of the lowest candidates by B3LYP-D4 in C-PCM water, in PySCF, 2 runs (14 to 17 atoms): 199 to 228 s each on 8 vCPUs (AMD EPYC).", "search by a learned potential (OrbMol-v2) plus a model of solvation, 2 runs (7 to 8 atoms): 141 to 193 s each on 4 vCPUs (AMD EPYC).", "vibrations by B3LYP-D4 in C-PCM water, in PySCF, 2 runs (7 to 8 atoms): 86 to 151 s each on 4 vCPUs (AMD EPYC).", "def2-TZVPD single points in PySCF, in four functionals in SMD water, and in ωB97M-V also in C-PCM and a vacuum, 5 runs (7 to 17 atoms): 83 to 347 s each on 4 vCPUs (AMD EPYC)."]}